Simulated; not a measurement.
{"formula": "Na3Rh2PuS6", "space_group": "C2/m", "property": "magnetic ground state among collinear orders", "method": {"name": "r²SCAN", "program": "dft", "known_error": "On compounds of Ce, Yb and the actinides in our tests, it told rightly whether a magnet has a net moment or is an antiferromagnet in 29 of 41, and gave moments to 30 of 43 that have no magnetic order."}, "notes": ["The moments are spins alone, and a site's is that within a sphere whose radius is about 0.4 of its atom's shortest bond.", "A label such as S1 counts that element's sites, in the structure's order.", "The values with spin–orbit coupling rest on a further run, with no atom moved and the spins started along c. All the others leave it out. A small change in an actinide's spin doesn't show that the coupling matters little.", "A partly filled 5f shell has several states in r²SCAN, and a calculation can end in one that is up to 0.1 eV per atom above the lowest, with another gap and another ranking of the magnetic orders.", "The moments on plutonium are the spins alone, without the orbital moment, which opposes the spin and is usually as large or larger. The real moments on plutonium, and their order, may be quite different, or they may vanish. With five 5f electrons plutonium's real moment is about 1 μB at most, and with six it is zero, so a larger spin here doesn't mean a larger real moment.", "r²SCAN puts the filled 5f levels of plutonium too high and the empty ones too low, so the real gap may be much wider than r²SCAN's.", "With spin–orbit coupling a gap in r²SCAN is usually too narrow, so it needn't be nearer the real one than the gap without."], "caution": "Some of these results are doubtful; see the notes after them.", "values": {"magnetic_order": "antiferromagnetic", "kind_of_order_is_decided_in_this_method": true, "net_moment_μB_per_formula_unit": 0.0, "site_moments_μB": {"Pu": [4.54, -4.54], "S1": [0.04, -0.04], "S2": [0.04, -0.04]}, "with_spin_orbit": {"sizes_of_spin_moments_μB": {"Pu": 4.32}}, "without_it_on_the_same_k_points": {"sizes_of_spin_moments_μB": {"Pu": 4.54}}, "list_of_orders": [{"order": "the ground state's order (spins opposed in 2/3 of the Pu–Pu pairs at 6.29 Å and none at 7.04 Å)", "energy_meV_per_magnetic_atom": -10.7}, {"order": "spins opposed in 2/3 of the Pu–Pu pairs at 6.29 Å and all at 7.04 Å", "energy_meV_per_magnetic_atom": -10.6}, {"order": "spins opposed in none of the Pu–Pu pairs at 6.29 Å and all at 7.04 Å", "energy_meV_per_magnetic_atom": -0.6}, {"order": "parallel spins", "energy_meV_per_magnetic_atom": 0}]}, "structure": {"cell": {"a": 6.292, "b": 10.902, "c": 7.04, "beta": 107.7}, "sites": [["Na", "2a", 0, 0, 0], ["Na", "4g", 0, 0.3412, 0], ["Rh", "4h", 0, 0.167, 0.5], ["Pu", "2d", 0, 0.5, 0.5], ["S", "4i", 0.2011, 0, 0.7096], ["S", "8j", 0.244, 0.1854, 0.2908]], "relaxed_in": "r²SCAN", "starting_structure": "a calculated one from the Alexandria database"}, "ground_state": {"method": "r²SCAN", "program": "dft", "energy_above_hull_meV_per_atom": 43}, "notes_on_the_results": {"notes": ["By their coarse meshes of k-points, the list's energies can be several meV off.", "Spins are opposed in 2/3 of the Pu–Pu pairs at 6.29 Å and in none at 7.04 Å. The spins form alternating (110) layers, 5.3 Å apart. With its spins parallel, the net moment is 5.00 μB per formula unit, which counts the spin outside the spheres too.", "This is the lowest state found from six collinear starts. The list's distances and energies, per Pu, are from rougher runs with fewer k-points, on the structure relaxed from parallel spins. With the full k-points, and relaxed only where that promised a gain, this state lies 10.7 meV per Pu below parallel spins. Relaxing this order promised next to no gain, so its structure is the one to which the parallel start relaxed."]}}